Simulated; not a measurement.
{"formula": "TlMnNpS4", "space_group": "P2_1/m", "property": "orbital make-up of the electronic states", "method": {"name": "r²SCAN, with Löwdin's projections of the states", "program": "our DFT code", "known_error": "In our tests on 61 crystals, our DFT code and VASP agreed within 0.05 eV on a centre and 1 point on a share nine times in ten, but another choice of orbitals often changes a share by 10 to 60% of itself, and typically moves a centre by 0.1 eV, or by 0.3 for an early metal's d and 0.7 for a metal's p."}, "notes": ["Our DFT code projects the states on free atoms' orbitals, made orthogonal by Löwdin's method, and our own script averages over energy, so counts and shares are approximate.", "A shell's centre is the mean energy of the middle 80% of its filled states, over all its element's atoms, and its marks are the means around their 10% and 90% points. Its count includes its share of the bonds, so a formally empty shell has one too.", "Energies are from the Fermi level, and states are counted down to −12 eV, or −17 for Tl 6s, Tl 6p, Np 6d and S 3p. A shell may have gaps between its marks, so its centre is a mean and needn't be a level. Weight in a distant band can pull a mark far out, and the centre too.", "In reality the 5f states of Np are much changed by spin–orbit coupling and by correlation, which are left out, so their figures are only a rough guide.", "Densities of states are of both spins, and are converged to about 5%, except beside narrow peaks and in dips. Those at the Fermi level are averaged over about 0.1 eV, so beside a steep edge they take in its tail.", "The rest of the states lies in shells that aren't named, such as most elements' outer s, or in no orbital, as between the atoms. Most metals' empty p shells aren't projected on, so their neighbours' counts and shares take in part of that weight.", "The d shell of Np is wide enough to take in part of the neighbours' states, so its weight in the filled states and at the Fermi level can be too high.", "These states are calculated without spin–orbit coupling, which would split Tl 6p.", "The remaining notes are on the crystal's structure and ground state.", "A partly filled 5f shell has several states in r²SCAN, and a calculation can end in one that is up to 0.1 eV per atom above the lowest, with another gap and another ranking of the magnetic orders.", "The ground state's moments on neptunium are the spins alone, without the orbital moments that spin–orbit coupling brings. The real moments on neptunium, and their order, may be quite different, or they may vanish.", "r²SCAN puts the filled 5f levels of neptunium too high and the empty ones too low, which can close a gap, and then makes its magnetic order unreliable.", "r²SCAN can give a metal moments that are too large, or that the real one lacks, and can choose the wrong order."], "caution": "The crystal's structure or ground state is in some doubt; see the notes after the results.", "structure": {"cell": {"a": 6.499, "b": 6.242, "c": 8.928, "beta": 109.41}, "sites": [["Tl", "2e", 0.2153, 0.25, 0.4384], ["Mn", "2e", 0.7213, 0.25, 0.8201], ["Np", "2e", 0.2641, 0.25, 0.9486], ["S", "2e", 0.9314, 0.25, 0.6655], ["S", "2e", 0.931, 0.25, 0.0763], ["S", "4f", 0.4772, 0.5085, 0.7902]], "relaxed_in": "r²SCAN", "starting_structure": "a calculated one from the Alexandria database"}, "values": {"filled_shells": {"Tl 6s": {"electrons_per_atom": 1.9, "centre_eV": -4.5, "lower_mark_eV": -5.8, "upper_mark_eV": -1.7}, "Tl 6p": {"electrons_per_atom": 0.8, "centre_eV": null, "lower_mark_eV": null, "upper_mark_eV": -1.4}, "Mn 3d": {"electrons_per_atom": 5.3, "centre_eV": -3.15, "lower_mark_eV": -4.6, "upper_mark_eV": -1.0}, "Np 6d": {"electrons_per_atom": 2.2, "centre_eV": null, "lower_mark_eV": null, "upper_mark_eV": -1.5}, "Np 5f": {"electrons_per_atom": 4.0, "centre_eV": -0.98, "lower_mark_eV": -2.3, "upper_mark_eV": -0.4}, "S 3p": {"electrons_per_atom": 4.5, "centre_eV": -2.87, "lower_mark_eV": -4.8, "upper_mark_eV": -1.2}}, "states_at_the_fermi_level_per_eV_per_atom": 0.16, "mean_states_per_eV_per_atom_in_ranges_from_the_fermi_level": {"−1.5 to 0 eV": 0.69, "−0.3 to 0 eV": 0.41, "0 to 0.3 eV": 0.26, "0 to 1.5 eV": 0.5}, "shares_at_the_fermi_level_percent": {"Np 5f": 39, "S 3p": 39, "Mn 3d": 13, "Np 6d": 3, "Tl 6s": 2, "Tl 6p": 2, "the rest": 2}, "states_at_the_fermi_level_per_eV_per_atom_of_its_element": {"Tl 6s": 0.019, "Tl 6p": 0.017, "Mn 3d": 0.14, "Np 6d": 0.038, "Np 5f": 0.43, "S 3p": 0.11}}, "ground_state": {"method": "r²SCAN", "program": "our DFT code", "energy_above_hull_meV_per_atom": 99, "magnetic_order": "ferromagnetic", "kind_of_order_is_decided_in_this_method": false}, "notes_on_the_results": {"notes": ["Part of Tl 6p lies far down, among the s bands, which pull its lower mark down to −12.7 eV, and can pull its centre too, which comes out at −4.84 eV, so neither is given as a value.", "Part of Np 6d lies far down, among the s bands, which pull its lower mark down to −12.7 eV, and can pull its centre too, which comes out at −4.75 eV, so neither is given as a value.", "Within 1.5 eV of the Fermi level the density of states, per eV and atom and averaged over about 0.1 eV, is highest (1.68) at +1.45 eV. Within 1.5 eV of the Fermi level it is lowest (0.16) at the Fermi level.", "The remaining notes are on the crystal's structure and ground state.", "The magnetic order is undecided, since the lowest states are too close to rank with confidence.", "The ground state's bands, in r²SCAN, touch or overlap only slightly, and that functional can close a real gap."]}, "run_times": {"this_property": ["Our DFT code, r²SCAN single point with density of states (14 atoms, 180 k-points, 968-point k-mesh for the density of states, spin-polarised): 2.9 min on 16 vCPUs (Intel Xeon)."]}}